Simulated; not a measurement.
{"title": "Later ligand exchange, on amorphous Ta₂O₅ with 4.7 OH per nm²: first HfCl₄ binds at O–H and loses Cl as HCl; and in this step the grafted group loses Cl as HCl to another O–H", "sort": "later ligand exchange", "process": "Steps of this sort occur in a precursor's half-cycle of atomic layer deposition. These molecules and this surface are one of many combinations that were calculated for comparison, and need not be a working process.", "equation": "O–H* + O–HfCl₃* → (O)₂HfCl₂* + HCl", "notation": "A star marks what is bound to the surface. The atoms before a grafted atom count the surface's hydrogens that its ligands have taken, and it may be bonded to more.", "surface": "amorphous Ta₂O₅ with 4.7 OH per nm², carrying the product of O–H* + HfCl₄ → O–HfCl₃* + HCl. Its Hf atom is bonded to two O and one OH of the face's own", "molecules": ["HfCl₄, hafnium tetrachloride", "HCl, hydrogen chloride"], "series": [{"series": "on several surfaces: first HfCl₄ binds at X–H and loses Cl as HCl; and in this step the grafted group loses Cl as HCl to another X–H", "what_changes": "the surface", "here": "amorphous Ta₂O₅ with 4.7 OH per nm²"}, {"series": "on amorphous Ta₂O₅ with 4.7 OH per nm²: first MCl₄ binds at O–H and loses Cl as HCl; and in this step the grafted group loses Cl as HCl to another O–H", "what_changes": "the central atom M", "here": "Hf"}, {"series": "on amorphous Ta₂O₅ with 4.7 OH per nm²: first HfL₄ binds at O–H and loses L as HL; and in this step the grafted group loses L as HL to another O–H", "what_changes": "the ligand L", "here": "Cl"}, {"series": "on amorphous Ta₂O₅ with 4.7 OH per nm²: HfCl₄ loses one Cl after another, the first as it arrives from the gas", "what_changes": "the number of ligands already lost", "here": 1}], "method": {"slab": "The slab was cut from a glass that the learned potential PET-MAD-S 1.6 quenched from the melt, and that r²SCAN+rVV10 relaxed to zero stress. Its lower part is held, and carries three split water molecules. That potential placed the water, and annealed the slab, and r²SCAN+rVV10 then chose among several forms. This is one patch of 1.3 nm² of one glass, whose sites differ from each other and from other patches'. For this record DFT relaxed all but the 49 held atoms of the slab's 105 (HfTa₂₄H₁₁O₆₆Cl₃), in a periodic cell of 11.13 by 11.42 Å at 92° (1.27 nm²) that is 27.5 Å high.", "dft": "Plane-wave PAW DFT in our DFT code, with a cutoff of 540 eV (around which the plane waves fade out), the Γ point alone, Gaussian smearing of 0.01 eV and a dipole correction. Each gas is one molecule in a box, at the same cutoff. Structures were converged on r²SCAN+rVV10's own forces, to 0.03 eV/Å unless a doubt says otherwise, by our optimiser, in which a learned potential only chooses the next point. Each energy is then a single point with a search for lower electronic states, magnetic ones included. The values in HSE06-D3(BJ), rev-vdW-DF2, RPBE and ωB97M-V are such single points on r²SCAN+rVV10's structures, and not those methods' own minima or saddles. RPBE has no dispersion term, so can put a state that dispersion binds, as it does a large adsorbed molecule, far too high.", "search": "Paths were searched with the potential PET-MAD (PET-MAD-S 1.6, learned from r²SCAN without spin), with D3(BJ) added. From 42 choices of reacting atoms it relaxed 220 poses with the bonds half made, tried to climb from 33 of them to saddles, and drove the bonds from 20 other starts, and found 29 paths, repeats included. The choices were of these sorts: at an OH bonded to one Hf and one Ta, with that group's own hydrogen; at an OH bonded to one Ta, with that group's own hydrogen; at an OH bonded to two Ta, with that group's own hydrogen; at an OH bonded to one Hf and one Ta, with the proton of a neighbour, an OH bonded to one Ta; at an OH bonded to two Ta, with the proton of a neighbour, an OH bonded to one Ta; at an OH bonded to one Ta, with the proton of a neighbour, an OH bonded to two Ta; at an O atom bonded to two Ta, with the proton of a neighbour, an OH bonded to two Ta; with the proton of an OH bonded to two Ta, the Hf keeping the bonds that it has; and 1 more. A second learned potential made 178 further searches for saddles. 7 of the lowest paths were then tried in DFT. The record gives one that runs downhill from the gas if there is one, and otherwise the lowest, preferring those without side reactions. Each saddle has a negative curvature in DFT, and was followed down on both sides. A lower path, or another reaction altogether, may exist.", "zero_point_terms": "They are harmonic, from the vibrations of 11 atoms at and around the reacting bonds, with all the others held. Each is for r²SCAN+rVV10's own states, and needn't suit a method whose value is between others.", "warnings": "The optimiser's points go through the program's interface for dynamics, which can warn of a trajectory's energy whenever the search jumps to an unrelated structure. A real change of electronic state at a given structure shows against its single point, and is then listed as a doubt."}, "known_errors": ["This sort of step missed our check against measurements. Against 4 measured apparent activation energies, of silanes with silica's OH and of water with Al–CH₃, with zero-point terms added, r²SCAN+rVV10 was off by 0.27 eV on average (31% of their mean size), and too low in 2. On the same structures the error was 0.26 eV (30%) in HSE06-D3(BJ), 0.28 eV (33%) in rev-vdW-DF2, 0.48 eV (56%) in RPBE. Of 5 differences over 0.3 eV between those cases, r²SCAN+rVV10 had the right sign in 3, and was off by 0.45 eV (55%) on average. One reference was measured in supercritical CO₂, and one is our slope through two measured rates. No barrier of a metal precursor, or on a nitride, was checked. As a rough test of energies, one molecule's ligand exchanges in r²SCAN+rVV10 released this share of a whole cycle's measured heat, which includes the film's condensation: 72% for Al₂O₃.", "In 97 random steps of this kind, searched with one potential, a second search with twice the tries found a path more than 0.1 eV lower, or one with no barrier, in 16, where barriers averaged 0.9 eV. Three slower ones hadn't ended, and neither search can find a mechanism that wasn't among its routes.", "On our structures, mostly of non-metals, VASP's single points repeated 133 of r²SCAN+rVV10's barriers to 0.008 eV on average (1% of their mean size), and 159 reaction energies to 0.012 eV (1%). A finer k-mesh moved such values by under 0.01 eV on average (under 1%), and by 0.17 eV at most.", "Energies are electronic ones, extrapolated to no smearing, with no zero-point, thermal or entropy terms and no spin–orbit coupling. They hold for this slab and coverage, and the slab's size wasn't varied for this case."], "doubts": ["Some of these results are doubtful; see the notes after them."], "reacting_bonds": {"site_and_mechanism": "at an OH bonded to one Ta, with that group's own hydrogen", "bonds_to_form": ["H95–Cl105", "Hf102–O94"], "bonds_to_break": ["O94–H95"], "bonds_free_to_break_or_stay": ["Hf102–Cl105"]}, "outcome": "Two saddles were found on the path. The path's largest rise is from the surface before the step to the products apart.", "values": [{"quantity": "barrier", "definition": "The energy of saddle 2 less that of the surface before the step. It's the path's largest rise from a minimum to a later saddle. In RPBE, another of the path's saddles or minima gives a larger value, which is the one given.", "eV": {"r²SCAN+rVV10": 0.98, "HSE06-D3(BJ)": 1.01, "rev-vdW-DF2": 0.88, "RPBE": 0.82, "ωB97M-V": 1.09}, "agreement": "The slab's 4 methods with dispersion span 0.21 eV, or 21% of r²SCAN+rVV10's value.", "zero_point_term_to_add_eV": {"r²SCAN+rVV10": -0.12}}, {"quantity": "reverse barrier, out of an earlier well", "definition": "The energy of saddle 1 less that of intermediate 1. It's the largest such rise on the way back from the path's end. In ωB97M-V, another of the path's saddles or minima gives a larger value, which is the one given. Intermediate 1 comes before the step's own change is complete, and from the path's end back to it the largest rise is only 0.14 eV in r²SCAN+rVV10.", "eV": {"r²SCAN+rVV10": 0.21, "HSE06-D3(BJ)": 0.23, "rev-vdW-DF2": 0.21, "RPBE": 0.27, "ωB97M-V": 0.26}, "agreement": "The slab's 4 methods with dispersion span 0.05 eV, or 24% of r²SCAN+rVV10's value.", "zero_point_term_to_add_eV": {"r²SCAN+rVV10": -0.03}}, {"quantity": "largest rise", "definition": "Each method's own largest rise from one state to a later one, between the reactants and the products, among the states that it calculated. In r²SCAN+rVV10 it's from the surface before the step to the products apart.", "eV": {"r²SCAN+rVV10": 1.15, "HSE06-D3(BJ)": 1.13, "rev-vdW-DF2": 0.96, "RPBE": 0.82, "ωB97M-V": 1.15}, "agreement": "The slab's 4 methods with dispersion span 0.19 eV, or 17% of r²SCAN+rVV10's value.", "zero_point_term_to_add_eV": {"r²SCAN+rVV10": -0.13}}, {"quantity": "reaction energy", "definition": "The energy of the products apart less that of the surface before the step. It's negative where the step releases energy. The surface after was relaxed from this path's end, and may not be in its lowest form.", "eV": {"r²SCAN+rVV10": 1.15, "HSE06-D3(BJ)": 1.13, "rev-vdW-DF2": 0.96, "RPBE": 0.18, "ωB97M-V": 1.15}, "agreement": "The slab's 4 methods with dispersion agree on the sign, and span 0.19 eV, or 17% of r²SCAN+rVV10's value. RPBE, without dispersion, has the same sign as r²SCAN+rVV10.", "zero_point_term_to_add_eV": {"r²SCAN+rVV10": -0.13}}, {"quantity": "reaction energy before anything leaves", "definition": "The energy of the path's end less that of the surface before the step.", "eV": {"r²SCAN+rVV10": 0.84, "HSE06-D3(BJ)": 0.84, "rev-vdW-DF2": 0.73, "RPBE": 0.35, "ωB97M-V": 0.83}, "agreement": "The slab's 4 methods with dispersion agree on the sign, and span 0.11 eV, or 13% of r²SCAN+rVV10's value. RPBE, without dispersion, has the same sign as r²SCAN+rVV10.", "zero_point_term_to_add_eV": {"r²SCAN+rVV10": -0.09}}, {"quantity": "desorption energy of what leaves", "definition": "The energy of the products apart less that of the path's end. It includes the surface's relaxation afterwards, and no barrier to it was searched for.", "eV": {"r²SCAN+rVV10": 0.31, "HSE06-D3(BJ)": 0.28, "rev-vdW-DF2": 0.23, "RPBE": -0.17, "ωB97M-V": 0.32}, "agreement": "The slab's 4 methods with dispersion agree on the sign, and span 0.09 eV, or 29% of r²SCAN+rVV10's value. RPBE, without dispersion, has the opposite sign to r²SCAN+rVV10.", "zero_point_term_to_add_eV": {"r²SCAN+rVV10": -0.04}}], "rate_constants": {"about": "log₁₀ of rates in s⁻¹ over one saddle at one site, by harmonic transition-state theory. Each takes its method's energies, and r²SCAN+rVV10's quantum vibrations of the atoms that the zero-point terms cover, with those under 50 cm⁻¹ raised to that. The spread is that of the methods with dispersion. It isn't the whole error, since tunnelling, other paths, anharmonic motion and the other atoms' entropy are left out. None is given where a barrier is too low for the theory, or from a molecule that the method binds by under 3kT. They haven't been checked against measurements, and aren't rates of growth or etching.", "tables": [{"of": "From the surface before the step over saddle 2. In RPBE another saddle or minimum gives a larger rise, so there the step is probably slower. The products lie above this saddle, so the whole step can be far slower.", "rates": [{"celsius": 100, "log10_per_second": {"r²SCAN+rVV10": 1.3, "HSE06-D3(BJ)": 0.9, "rev-vdW-DF2": 2.7, "RPBE": 6.6, "ωB97M-V": -0.2}, "spread_in_decades": 2.9}, {"celsius": 200, "log10_per_second": {"r²SCAN+rVV10": 3.8, "HSE06-D3(BJ)": 3.5, "rev-vdW-DF2": 4.9, "RPBE": 8.0, "ωB97M-V": 2.6}, "spread_in_decades": 2.3}, {"celsius": 300, "log10_per_second": {"r²SCAN+rVV10": 5.4, "HSE06-D3(BJ)": 5.1, "rev-vdW-DF2": 6.3, "RPBE": 8.9, "ωB97M-V": 4.5}, "spread_in_decades": 1.8}, {"celsius": 400, "log10_per_second": {"r²SCAN+rVV10": 6.6, "HSE06-D3(BJ)": 6.3, "rev-vdW-DF2": 7.3, "RPBE": 9.5, "ωB97M-V": 5.8}, "spread_in_decades": 1.5}]}, {"of": "Backwards from intermediate 1 over saddle 1. In ωB97M-V another saddle or minimum gives a larger rise, so there the step is probably slower.", "rates": [{"celsius": 100, "log10_per_second": {"r²SCAN+rVV10": 10.1, "HSE06-D3(BJ)": 9.9, "rev-vdW-DF2": 10.2, "RPBE": 9.2, "ωB97M-V": 10.0}, "spread_in_decades": 0.3}, {"celsius": 200, "log10_per_second": {"r²SCAN+rVV10": 10.7, "HSE06-D3(BJ)": 10.5, "rev-vdW-DF2": 10.7, "RPBE": 10.0, "ωB97M-V": 10.6}, "spread_in_decades": 0.2}, {"celsius": 300, "log10_per_second": {"r²SCAN+rVV10": 11.0, "HSE06-D3(BJ)": 10.9, "rev-vdW-DF2": 11.1, "RPBE": 10.5, "ωB97M-V": 11.0}, "spread_in_decades": 0.2}, {"celsius": 400, "log10_per_second": {"r²SCAN+rVV10": 11.3, "HSE06-D3(BJ)": 11.2, "rev-vdW-DF2": 11.3, "RPBE": 10.8, "ωB97M-V": 11.2}, "spread_in_decades": 0.1}]}]}, "notes": ["Where two minima follow each other on the path, the saddle between them wasn't located. They can differ in conformation or in bonding.", "A separate search over sites and conformers found no product of this equation alone that lies more than 0.05 eV below this path's."], "states": {"about": "All of these are r²SCAN+rVV10's, unless a key names another method. An atom's number is its place in the cell, and a bonded neighbour is any atom within about 1.3 times the sum of the covalent radii, which at a saddle can be a mere contact. Energies count from the surface before the step, with any arriving gas far away. An imaginary wavenumber is from DFT's curvature along a direction that the optimiser's model gave, so its size is a lower limit. Stiff vibrations are the harmonic ones above 1300 cm⁻¹, of the atoms around the reacting bonds alone. A slab's gap and edges are those of the whole thin slab at its k-points, surface states and underside included, so they aren't the material's own. Where a molecule has no bound empty level, its LUMO is a state of its box. The dipole is the whole cell's, and is positive where its positive end is on top.", "in_order": [{"state": "the surface before the step", "is": "a minimum", "energy_eV": 0.0, "lengths_Å": {"H95–Cl105": 2.26, "Hf102–O94": 3.66, "O94–H95": 0.97, "Hf102–Cl105": 2.36}, "stiff_vibrations_per_cm": [3347, 3654], "bonded_neighbours_Å": {"O94": "H95 0.97, Ta77 1.87", "H95": "O94 0.97", "Hf102": "O84 2.11, O100 2.12, O64 2.28, Cl105 2.36, Cl104 2.40, Cl103 2.40", "Cl105": "Hf102 2.36"}, "bader_charges_e": {"O94": -1.19, "H95": 0.63, "Hf102": 2.6, "Cl105": -0.64}, "gap_eV": {"r²SCAN+rVV10": 3.72, "HSE06-D3(BJ)": 4.81}, "band_edges_from_the_vacuum_eV": {"r²SCAN+rVV10": {"highest_filled": -7.86, "lowest_empty": -4.14}, "HSE06-D3(BJ)": {"highest_filled": -8.64, "lowest_empty": -3.83}}, "dipole_e_Å": -0.51}, {"state": "the path's start", "is": "a minimum", "energy_eV": 0.0, "lengths_Å": {"H95–Cl105": 2.26, "Hf102–O94": 3.66, "O94–H95": 0.97, "Hf102–Cl105": 2.36}}, {"state": "saddle 1", "is": "a saddle", "energy_eV": 0.23, "lengths_Å": {"H95–Cl105": 3.45, "Hf102–O94": 2.97, "O94–H95": 0.96, "Hf102–Cl105": 2.31}, "angles_deg": {"O94–H95–Cl105": 68, "Hf102–Cl105–H95": 74, "H95–O94–Hf102": 121, "Cl105–Hf102–O94": 74}, "imaginary_wavenumber_per_cm": 53, "stiff_vibrations_per_cm": [3639, 3862], "bonded_neighbours_Å": {"O94": "H95 0.96, Ta77 1.94", "H95": "O94 0.96", "Hf102": "O84 2.07, O100 2.12, Cl105 2.31, Cl103 2.41, Cl104 2.41", "Cl105": "Hf102 2.31"}, "bader_charges_e": {"O94": -1.22, "H95": 0.61, "Hf102": 2.58, "Cl105": -0.6}, "gap_eV": {"r²SCAN+rVV10": 3.75, "HSE06-D3(BJ)": 4.84}, "dipole_e_Å": -0.43, "other_bonds_since_the_reactants": "O64–Hf102 parted"}, {"state": "intermediate 1", "is": "a minimum", "energy_eV": 0.02, "lengths_Å": {"H95–Cl105": 3.12, "Hf102–O94": 2.26, "O94–H95": 0.96, "Hf102–Cl105": 2.34}, "stiff_vibrations_per_cm": [3776, 3817], "bonded_neighbours_Å": {"O94": "H95 0.96, Ta77 2.04, Hf102 2.26", "H95": "O94 0.96", "Hf102": "O84 2.10, O100 2.15, O94 2.26, Cl105 2.34, Cl103 2.44, Cl104 2.45", "Cl105": "Hf102 2.34"}, "bader_charges_e": {"O94": -1.26, "H95": 0.62, "Hf102": 2.6, "Cl105": -0.62}, "gap_eV": {"r²SCAN+rVV10": 3.54, "HSE06-D3(BJ)": 4.49}, "dipole_e_Å": -0.51, "other_bonds_since_the_reactants": "O64–Hf102 parted"}, {"state": "intermediate 2", "is": "a minimum", "energy_eV": 0.15, "lengths_Å": {"H95–Cl105": 3.17, "Hf102–O94": 2.17, "O94–H95": 0.96, "Hf102–Cl105": 2.4}, "other_bonds_since_the_reactants": "O64–Hf102 parted"}, {"state": "saddle 2", "is": "a saddle", "energy_eV": 0.98, "lengths_Å": {"H95–Cl105": 1.41, "Hf102–O94": 2.03, "O94–H95": 1.45, "Hf102–Cl105": 2.83}, "angles_deg": {"O94–H95–Cl105": 148, "Hf102–Cl105–H95": 59, "H95–O94–Hf102": 86, "Cl105–Hf102–O94": 67}, "imaginary_wavenumber_per_cm": 311, "stiff_vibrations_per_cm": [1576, 3820], "bonded_neighbours_Å": {"O94": "Ta77 1.97, Hf102 2.03", "H95": "Cl105 1.41", "Hf102": "O94 2.03, O100 2.08, O84 2.11, Cl104 2.36, Cl103 2.38, Cl105 2.83", "Cl105": "H95 1.41, Hf102 2.83"}, "bader_charges_e": {"O94": -1.22, "H95": 0.46, "Hf102": 2.6, "Cl105": -0.5}, "gap_eV": {"r²SCAN+rVV10": 3.76, "HSE06-D3(BJ)": 4.85}, "dipole_e_Å": -0.46, "other_bonds_since_the_reactants": "O64–Hf102 parted"}, {"state": "the path's end", "is": "a minimum", "energy_eV": 0.84, "lengths_Å": {"H95–Cl105": 1.29, "Hf102–O94": 1.96, "O94–H95": 3.56, "Hf102–Cl105": 3.1}, "stiff_vibrations_per_cm": [2844, 3823], "bonded_neighbours_Å": {"O94": "Ta77 1.92, Hf102 1.96", "H95": "Cl105 1.29", "Hf102": "O94 1.96, O84 2.08, O100 2.11, Cl103 2.36, Cl104 2.39, Cl105 3.10", "Cl105": "H95 1.29, Hf102 3.10"}, "bader_charges_e": {"O94": -1.19, "H95": 0.34, "Hf102": 2.59, "Cl105": -0.33}, "gap_eV": {"r²SCAN+rVV10": 3.76, "HSE06-D3(BJ)": 4.86}, "dipole_e_Å": -0.21, "other_bonds_since_the_reactants": "O64–Hf102 parted"}, {"state": "the surface after the step", "is": "a minimum", "lengths_Å": {"Hf102–O94": 1.95}, "stiff_vibrations_per_cm": [3832], "bonded_neighbours_Å": {"O94": "Ta77 1.92, Hf102 1.95", "Hf102": "O94 1.95, O84 2.08, O100 2.10, Cl103 2.35, Cl104 2.36"}, "bader_charges_e": {"O94": -1.19, "Hf102": 2.58}, "gap_eV": {"r²SCAN+rVV10": 3.76, "HSE06-D3(BJ)": 4.86}, "band_edges_from_the_vacuum_eV": {"r²SCAN+rVV10": {"highest_filled": -7.65, "lowest_empty": -3.9}, "HSE06-D3(BJ)": {"highest_filled": -8.43, "lowest_empty": -3.57}}, "dipole_e_Å": -0.35, "other_bonds_since_the_reactants": "O64–Hf102 parted"}, {"state": "the leaving gas", "is": "a molecule of HCl", "lengths_Å": {"H95–Cl105": 1.28}, "stiff_vibrations_per_cm": [2971], "bonded_neighbours_Å": {"H95": "Cl105 1.28", "Cl105": "H95 1.28"}, "bader_charges_e": {"H95": 0.29, "Cl105": -0.29}, "homo_lumo_gap_eV": {"r²SCAN+rVV10": 7.77, "HSE06-D3(BJ)": 8.29}}]}, "structures": {"about": "Positions in Å of the reacting groups and the atoms that hold them, with the vacuum along +z. The slab is periodic in its plane, so two bonded atoms may be printed a cell apart. The minima and saddles are r²SCAN+rVV10's.", "the path's start": "O64 6.19 -4.24 15.40; Ta77 6.45 0.17 16.14; O84 5.75 -1.89 16.25; O94 6.28 0.10 18.00; H95 6.05 -0.54 18.69; O100 4.05 -3.74 16.80; Hf102 6.03 -3.53 17.56; Cl103 8.39 -3.30 17.94; Cl104 6.01 -5.85 18.15; Cl105 5.32 -2.49 19.56", "saddle 1": "O64 6.15 -4.16 15.29; Ta77 6.48 0.20 16.06; O84 5.76 -1.78 16.22; O94 6.43 -0.10 17.98; H95 6.96 0.29 18.67; O100 4.12 -3.56 16.91; Hf102 5.95 -3.03 17.86; Cl103 8.33 -2.89 18.20; Cl104 6.11 -5.40 18.28; Cl105 5.01 -2.30 19.85", "saddle 2": "O64 6.09 -4.22 15.25; Ta77 6.52 0.30 16.03; O84 5.83 -1.67 16.06; O94 6.18 -0.06 17.94; H95 4.79 0.27 18.21; O100 4.25 -3.22 17.12; Hf102 5.60 -2.00 18.13; Cl103 7.70 -3.11 18.22; Cl104 4.91 -2.68 20.28; Cl105 3.46 -0.17 18.35", "the path's end": "O64 6.08 -4.22 15.25; Ta77 6.52 0.30 16.08; O84 5.83 -1.68 16.05; O94 6.30 -0.14 17.94; H95 3.02 -0.61 19.24; O100 4.26 -3.22 17.11; Hf102 5.66 -1.98 18.10; Cl103 7.65 -3.22 18.35; Cl104 4.67 -2.24 20.27; Cl105 3.04 -0.33 17.98"}, "notes_on_the_results": {"doubts": ["The step draws O100 and O94, which are to hold Hf102, from 4.6 to 3.7 Å apart. Its energies include any strain of that, and may be far lower at a closer pair."]}, "run_times": ["search for the lowest product with the learned potential PET-MAD and D3(BJ), 2 runs (105 to 107 atoms): 375 to 683 s each on 16 vCPUs (AMD EPYC).", "first guesses at the step's saddles with the learned potential PET-MAD and D3(BJ), 2 runs (105 to 107 atoms): 544 to 658 s each on 16 vCPUs (AMD EPYC).", "relaxations with a learned potential, and not DFT, 2 runs (103 to 105 atoms): 17 to 35 s each on one shared H100.", "checks of the proposed structures with the learned potential PET-MAD and D3(BJ), 3 runs (105 to 107 atoms): 62 to 122 s each on 8 vCPUs (AMD EPYC, Intel Xeon).", "r²SCAN+rVV10 relaxation in our DFT code, with the learned potential PET-MAD choosing the steps, 11 runs (102 to 105 atoms): 53 to 171 s each on 16 vCPUs (AMD EPYC, Intel Xeon).", "r²SCAN+rVV10 single point in our DFT code, with a search for lower electronic states, 19 runs (102 to 105 atoms): 83 to 357 s each on 16 vCPUs (AMD EPYC, Intel Xeon, Intel Xeon 6975P-C).", "r²SCAN+rVV10 relaxation of a molecule in our DFT code, with the learned potential PET-MAD choosing the steps, 2 runs (2 to 5 atoms): 11 to 17 s each on 8 vCPUs (AMD EPYC).", "r²SCAN+rVV10 single point of a molecule in our DFT code, with a search for lower electronic states, 2 runs (2 to 5 atoms): 12 to 31 s each on 8 vCPUs (AMD EPYC).", "search for the step's paths with the learned potential PET-MAD and D3(BJ) (105 atoms): 4,174 s on 16 vCPUs (AMD EPYC).", "searches for saddles and their ends with a learned potential, and not DFT, 3 runs (105 atoms): 39 to 254 s each on one shared H100.", "turning groups about their bonds, with no energies: 3 s on 4 vCPUs (Intel Xeon).", "r²SCAN+rVV10 search for saddles and their ends in our DFT code, with the learned potential PET-MAD choosing the steps (105 atoms): 2,177 s on 16 vCPUs (AMD EPYC).", "rev-vdW-DF2 single point of a molecule in our DFT code, with a search for lower electronic states (2 atoms): 10 s on 8 vCPUs (AMD EPYC).", "RPBE single point of a molecule in our DFT code, with a search for lower electronic states (2 atoms): 6 s on 8 vCPUs (AMD EPYC).", "HSE06-D3(BJ) single point of a molecule in our DFT code, with a search for lower electronic states (2 atoms): 20 s on 8 vCPUs (AMD EPYC).", "ωB97M-V single point of a molecule in our DFT code, with a search for lower electronic states (2 atoms): 78 s on 8 vCPUs (Intel Xeon).", "rev-vdW-DF2 single point in our DFT code, with a search for lower electronic states, 2 runs (105 atoms): 57 to 71 s each on 16 vCPUs (AMD EPYC, Intel Xeon).", "RPBE single point in our DFT code, with a search for lower electronic states, 2 runs (105 atoms): 41 to 44 s each on 16 vCPUs (AMD EPYC).", "HSE06-D3(BJ) single point in our DFT code, with a search for lower electronic states (105 atoms): 1,171 s on 16 vCPUs (Intel Xeon).", "ωB97M-V single point in our DFT code, with a search for lower electronic states (105 atoms): 3,970 s on 16 vCPUs (Intel Xeon).", "rev-vdW-DF2 single points on 4 structures in our DFT code, with a search for lower electronic states (105 atoms): 223 s on 16 vCPUs (AMD EPYC).", "RPBE single points on 4 structures in our DFT code, with a search for lower electronic states (105 atoms): 193 s on 16 vCPUs (Intel Xeon).", "HSE06-D3(BJ) single points on 4 structures in our DFT code, with a search for lower electronic states (105 atoms): 2,401 s on 16 vCPUs (Intel Xeon).", "ωB97M-V single points on 4 structures in our DFT code, with a search for lower electronic states (105 atoms): 6,079 s on 16 vCPUs (AMD EPYC).", "r²SCAN+rVV10 force constants by finite differences in our DFT code, 6 runs (103 to 105 atoms): 580 to 1,406 s each on 16 vCPUs (AMD EPYC, AMD EPYC 9755, Intel Xeon).", "r²SCAN+rVV10 force constants by finite differences in our DFT code (2 atoms): 63 s on 8 vCPUs (Intel Xeon).", "HSE06-D3(BJ) single point in our DFT code, with a search for lower electronic states (105 atoms): 19 s on one H100.", "ωB97M-V single point in our DFT code, with a search for lower electronic states (105 atoms): 58 s on one H100."]}